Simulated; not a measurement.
{"formula": "Y5Pd6", "space_group": "Cmmm", "property": "relaxed structure and formation energy", "method": {"name": "r²SCAN", "program": "dft", "known_error": "On alloys and other crystals with few anions or none in our tests, it missed measured formation enthalpies by 0.05 eV per atom and volumes by 1.5% on average. Its competing phases and elements may have used any of our builds. Put on one zero, their energies agreed within 0.13 meV per atom in nine of ten, but about one magnetic run in fifty ended in another state."}, "notes": ["A learned potential took the relaxation's first steps, and DFT finished it. No distortion of lower symmetry was looked for, except any that an order of spins or orbitals brings, so the crystal may be unstable against one.", "The hull is built from a list of measured and predicted phases of these elements, in the same method. Most of those were relaxed by a learned potential and then loosely by DFT, which in a few left the potential's cell as it was.", "In our tests the cohesive energies of 22 transition metals missed by 0.4 eV per atom on average, and a compound carries its elements' errors in proportion.", "The states at the Fermi level are averaged over about 0.1 eV.", "A label such as Y1 counts that element's sites, in the structure's order.", "The formation energy is relative to hcp Y (ferromagnetic in r²SCAN, unlike the real metal; the moments lower that metal by about 40 meV per Y atom) and fcc Pd (ferromagnetic in r²SCAN, unlike the real metal; the moments lower that metal by about 10 meV per Pd atom).", "Our list of phases has no other structure of this formula, so none was compared."], "values": {"formation_energy_eV_per_atom": -0.876, "energy_above_hull_meV_per_atom": 53, "cohesive_energy_eV_per_atom": 4.99, "band_gap_eV": 0.0, "states_at_fermi_level_per_eV_per_atom": 0.63, "unenhanced_sommerfeld_coefficient_mJ_per_K2_per_mol_of_atoms": 1.48, "density_g_per_cm3": 7.46, "volume_Å3_per_atom": 21.92, "magnetic_order": "none", "dimensions_of_bonding": 3, "is_polar": false, "nearest_neighbours_Å": {"Pd–Pd": 2.58, "Y–Pd": 2.87}, "neighbours": {"Y1": "12 Pd (8 at 3.15 and 4 at 3.49 Å) and 2 Y at 3.77 Å", "Y2": "7 Pd (2 at 2.87, 4 at 2.92 and 1 at 3.02 Å)", "Y3": "7 Pd (4 at 2.93, 1 at 2.94 and 2 at 3.08 Å)", "Pd1": "2 Pd at 2.84 Å and 7 Y (4 at 2.93, 1 at 3.02 and 2 at 3.08 Å)", "Pd2": "2 Pd at 2.72 Å and 7 Y (4 at 2.92, 1 at 2.94 and 2 at 3.49 Å)", "Pd3": "3 Pd (1 at 2.58 and 2 at 2.72 Å) and 6 Y (2 at 2.87 and 4 at 3.15 Å)"}, "shortest_distances_of_other_pairs_Å": {"Y–Y": 3.73}, "lowest_mixture_of_other_formulas": [{"formula": "Y3Pd4", "space_group": "R-3", "share_of_atoms": 0.636, "formation_energy_eV_per_atom": -0.933, "structure_is_from": "the Materials Project"}, {"formula": "YPd", "space_group": "Cmcm", "share_of_atoms": 0.364, "formation_energy_eV_per_atom": -0.921, "structure_is_from": "the Materials Project"}], "energy_above_that_mixture_meV_per_atom": 53}, "structure": {"cell": {"a": 4.325, "b": 29.58, "c": 3.769}, "sites": [["Y", "2a", 0, 0, 0], ["Y", "4i", 0, 0.3831, 0], ["Y", "4j", 0, 0.1987, 0.5], ["Pd", "4i", 0, 0.2811, 0], ["Pd", "4j", 0, 0.0993, 0.5], ["Pd", "4j", 0, 0.4564, 0.5]], "relaxed_in": "r²SCAN", "before_relaxation": {"source": "a guess, made by putting other elements into a known structure and scaling its cell", "space_group": "Cmmm", "cell": {"a": 4.262, "b": 29.893, "c": 3.843}, "sites": [["Y", "2a", 0, 0, 0], ["Y", "4i", 0, 0.3857, 0], ["Y", "4j", 0, 0.1996, 0.5], ["Pd", "4i", 0, 0.2824, 0], ["Pd", "4j", 0, 0.0997, 0.5], ["Pd", "4j", 0, 0.4571, 0.5]]}}, "notes_on_the_results": {"notes": ["No lower state came from starting with parallel or opposed spins."]}, "run_times": {"relaxation_and_ground_state": ["The learned potential PET-MAD, first guess at the structure, which DFT may not use (11 atoms): 13 s on 4 vCPUs (AMD EPYC).", "r²SCAN single point, 12 runs (11 atoms): from 9 s (128 k-points, light settings) to 36 s (128 k-points, spin-polarised, light settings) on 4 vCPUs (AMD EPYC), summing to 4.3 min.", "r²SCAN single point (22 atoms, 80 k-points, spin-polarised, light settings): 13 s on 16 vCPUs (AMD EPYC).", "r²SCAN relaxation (11 atoms, 168 k-points, 5 steps): 13 s on 16 vCPUs (AMD EPYC).", "r²SCAN single point with band energies (11 atoms, 192 k-points, bands at 182 k-points): 17 s on 16 vCPUs (AMD EPYC).", "Together these used 30 vCPU-minutes."]}}